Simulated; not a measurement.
{"step": "C2H2* → 2 CH*", "face": "CoSi₂(110)", "about": "Part of a network of reactions for the thermal atomic layer deposition of CoSi2 on itself. The slab was cut from the crystal at rev-vdW-DF2's lattice (a = 5.349 Å), and is 7.6 Å thick, with its lowest 60% of atoms held and Co and Si outermost. In rev-vdW-DF2 its surface energy is 16% above that of the lowest face that was tried, (111), at chemical potentials midway between those of the film's equilibria with its two neighbouring solids. In rev-vdW-DF2's tests of this slab with Cl, CO and an adatom, a finer k-mesh than the energies' moved an energy of adsorption by up to 0.03 eV (1.8%), a wider cell (where the site was the same) by 0.02 eV (1.3%), and more held layers by 0.03 eV (1.8%), where the percentages are of those energies' mean size.", "method": "Plane-wave PAW DFT in our DFT code. rev-vdW-DF2 made the structures and vibrations, from starts that learned potentials proposed, and r²SCAN+rVV10, optB88-vdW and RPBE are single points on those structures. optB88-vdW is close kin to rev-vdW-DF2, so their agreement shows little, and RPBE has no dispersion, so it binds large fragments too weakly. A star marks what is adsorbed. Each fragment is alone in its cell on a clean face, where a film that grows is crowded and rough. Energies are electronic, with no zero-point energy unless they say so. The slab is Co30Si60, with its lowest 54 atoms held, in a cell of 1.21 nm² by 22.5 Å, with a dipole correction. Its k-mesh is 2×2 shifted for structures and 3×3 shifted for energies, which are extrapolated from a Gaussian smearing of 0.2 eV. Each energy had a search for lower electronic states. rev-vdW-DF2's also tested for a magnet, and the other methods have spin only where it found one. Wavenumbers are with the slab held still, so by the reduced mass the stretch of a bond to one of its atoms is too low, by up to about half where that atom is much the lighter. Reactants and products are each at their lowest found, and apart, from runs that aren't among those timed here. Free molecules and solids were relaxed in rev-vdW-DF2 too, in cells and meshes of their own, and each method has one cutoff for them and the slab. Atoms count as bonded within 1.22 times the sum of their covalent radii plus 0.1 Å, and hollows of different stacking aren't told apart.", "search": "The learned potential PET-MAD began 18 scans and 40 guesses with the bonds half made, and refined the lowest, which it also tried at 24 other places. Another learned potential climbed from 32 copies of the lowest tops. DFT tried 1 of the lowest paths, and a lower one may exist. Moves between sites and conformers are taken to be faster than the step. One calculator jumped between all these structures, which is the likely cause of any warning on its trajectory's energy.", "known_errors": ["Against 15 barriers of small molecules on Ru, Rh, Ir and NiAl, derived from measurements (three are those of functionals that match molecular beams, one of them RPBE), the mean absolute error was 0.41 eV (46% of the mean size) in rev-vdW-DF2, 0.50 (55%) in r²SCAN+rVV10, 0.35 (39%) in optB88-vdW and 0.16 (18%) in RPBE. On average rev-vdW-DF2 put the 7 from the gas 0.56 eV (77%) too low, the 5 splittings on the surface 0.29 eV (31%) too low and the 3 recombinations 0.28 eV (22%) too high. In rev-vdW-DF2, 29 differences between them of over 0.2 eV (0.87 on average) were 58% off, and 86% had the right sign. So rev-vdW-DF2 missed our pass mark (0.2 eV and 25%, with differences under 50% off and 85% right in sign). RPBE met it. Trends between faces are barely tested. No measured case had a halogen, a precursor or a large ligand, or was on Mo or a silicide.", "A random 162 steps were searched again on PET-MAD alone, about three times as hard and from another seed. In rev-vdW-DF2 its top was over 0.1 eV lower (about 14% of a typical barrier) in 24, and that much higher in 11. Only 10 of the lower ones were converged saddles that lead to the products, and those were at most 0.5 eV lower.", "As a test of the program alone, VASP made r²SCAN+rVV10 single points on the same structures for 1099 steps of smaller fragments without spin. Its barriers differed from our DFT code's by a mean 0.004 eV (0.6% of their mean size), and by at most 0.03."], "outcome": "The top is a saddle that was converged on DFT's forces, with a negative curvature along its mode. DFT relaxations from its two sides gave the structures before and after it. Those could stop at 0.05 eV/Å, so either may be a shelf and no true minimum.", "top_above_the_reactants_eV": {"rev-vdW-DF2": 1.82, "r²SCAN+rVV10": 2.01, "optB88-vdW": 1.72, "RPBE": 1.84, "range": "0.29 eV, 16% of their mean size (0.29 eV without RPBE)"}, "top_above_the_free_molecule_eV": {"rev-vdW-DF2": -0.84, "r²SCAN+rVV10": -1.02, "optB88-vdW": -0.83, "RPBE": -0.17, "range": "0.85 eV, 119% of their mean size (0.19 eV without RPBE)", "signs": "agree"}, "reaction_energy_eV": {"rev-vdW-DF2": 0.26, "r²SCAN+rVV10": 0.06, "optB88-vdW": 0.27, "RPBE": 0.19, "range": "0.21 eV, 108% of their mean size (0.21 eV without RPBE)", "signs": "agree"}, "rates": {"about": "By transition-state theory, at kT/h over the highest in free energy of the top and the two sides, with no tunnelling, diffusion or count of equivalent paths. Where two fragments meet, a constant is per site, and is to be multiplied by both coverages. The adsorbate's atoms vibrate harmonically on a rigid slab, with imaginary modes and those under 50 cm⁻¹ raised to that, which understates the entropy of what is loosely bound.", "°C": [200, 300, 400], "forward": {"rev-vdW-DF2_zero_point_change_to_the_top_eV": -0.11, "rev-vdW-DF2_prefactor_over_the_top_at_300_°C_per_s": "1.1e+13", "log10_rate_constant_per_s": {"rev-vdW-DF2": [-5.3, -2.0, 0.3], "r²SCAN+rVV10": [-7.3, -3.7, -1.2], "optB88-vdW": [-4.3, -1.2, 1.0], "RPBE": [-5.6, -2.3, 0.1], "range": [3.0, 2.5, 2.2], "range_without_RPBE": [3.0, 2.5, 2.2]}}, "backward": {"rev-vdW-DF2_zero_point_change_to_the_top_eV": -0.05, "rev-vdW-DF2_prefactor_over_the_top_at_300_°C_per_s": "1.2e+13", "log10_rate_constant_per_s": {"rev-vdW-DF2": [-3.1, -0.2, 1.8], "r²SCAN+rVV10": [-7.2, -3.6, -1.1], "optB88-vdW": [-2.0, 0.7, 2.6], "RPBE": [-4.1, -1.0, 1.1], "range": [5.2, 4.3, 3.7], "range_without_RPBE": [5.2, 4.3, 3.7]}}, "from_the_gas": {"about": "Of an ideal gas that is trapped at every collision, and then either leaves or takes this step, on 15 sites a nm².", "collisions_per_site_and_s_at_10_Pa": [16000.0, 14000.0, 13000.0], "log10_chance_per_collision": {"rev-vdW-DF2": [0.0, 0.0, 0.0], "r²SCAN+rVV10": [0.0, 0.0, 0.0], "optB88-vdW": [0.0, 0.0, 0.0], "RPBE": [-2.3, -2.6, -2.8], "range": [2.3, 2.6, 2.8], "range_without_RPBE": [0.0, 0.0, 0.0]}}}, "in_rev-vdW-DF2": {"apart": {"C2H2*": "C to 1 Co and 1 Si (×2)", "CH*": "C to 2 Co and 2 Si"}, "along_the_path": {"before": {"eV_against_the_top_on_the_structures_mesh": -0.97, "parting_C1–C3_Å": 1.58, "bonded": "C to 2 Si (×2)"}, "top": {"eV_against_the_top_on_the_structures_mesh": 0.0, "parting_C1–C3_Å": 2.54, "bonded": "C to 2 Si (×2)"}, "after": {"eV_against_the_top_on_the_structures_mesh": -0.34, "parting_C1–C3_Å": 3.84, "bonded": "C to 2 Si (×2)"}}, "at_the_top": {"bonds_to_the_slab_Å": {"C1–Si(s)": [1.86, 1.86], "C3–Si(s)": [1.86, 1.86]}, "own_bonds_Å": {"C1–H2": 1.09, "C3–H4": 1.09}, "bader_charge_e": -2.77, "bader_charges_e": {"C1": -1.46, "H2": 0.07, "C3": -1.46, "H4": 0.07}, "work_function_eV": {"clean": 5.09, "with_it": 4.86}, "largest_move_of_a_slab_atom_Å": 0.2, "wavenumbers_cm-1": "290i 229 512 521 535 613 673 690 837 855 3069 3074", "structure_Å": "C1 0.00 0.00 1.16; H2 0.00 -0.01 2.26; C3 0.84 -2.40 1.16; H4 0.83 -2.38 2.26; Si(s) -1.46 0.07 0.00; Si(s) 1.09 0.96 0.00; Si(s) -0.25 -3.35 0.00; Si(s) 2.29 -2.46 0.00"}}, "notes": ["No barrier was sought between the gas and its adsorbed state."], "run_times": ["a search for a fragment's poses with the learned potential PET-MAD (94 atoms): 253 s on 16 vCPUs (Intel Xeon).", "a search for a step's saddles with the learned potential PET-MAD (94 atoms): 1,711 s on 16 vCPUs (Intel Xeon).", "rev-vdW-DF2 search for a saddle and its ends in our DFT code, with the learned potential PET-MAD choosing the steps (94 atoms): 314 s on 16 vCPUs (AMD EPYC).", "rev-vdW-DF2 relaxation of a slab in our DFT code (90 atoms): 25 s on 16 vCPUs (AMD EPYC).", "rev-vdW-DF2 single point on a slab in our DFT code, with a search for lower electronic states, 3 runs (90 to 94 atoms): 28 to 285 s each on 16 vCPUs (AMD EPYC).", "r²SCAN+rVV10 single point on a slab in our DFT code, with a search for lower electronic states, 2 runs (90 to 94 atoms): 138 to 234 s each on 16 vCPUs (AMD EPYC, Intel Xeon).", "optB88-vdW single point on a slab in our DFT code, with a search for lower electronic states, 2 runs (90 to 94 atoms): 46 to 52 s each on 16 vCPUs (AMD EPYC, Intel Xeon).", "RPBE single point on a slab in our DFT code, with a search for lower electronic states, 2 runs (90 to 94 atoms): 50 to 107 s each on 16 vCPUs (Intel Xeon).", "searches for saddles and their ends with a learned potential, and not DFT (94 atoms): 20 s on one shared H100.", "rev-vdW-DF2 force constants of an adsorbate by finite differences in our DFT code (94 atoms): 359 s on 16 vCPUs (AMD EPYC)."]}